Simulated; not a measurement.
{"formula": "K2CaTiO4", "space_group": "Pmn2_1", "property": "refractive index and optical absorption", "method": {"name": "r²SCAN by independent particles, moved to HSE06's gap, without excitons, local fields, phonons or spin–orbit coupling", "program": "dft", "known_error": "In our tests on 54 crystals with direct gaps over 1.2 eV, it missed the refractive index measured below the gap by 3% on average, while Abbe numbers were about a quarter too high, and absorption near the edge was often only half the measured."}, "notes": ["The onsets share the error of HSE06's gap. In our tests on 35 oxides of early transition metals to which it gave over 4 eV, HSE06's gap was always wider than the measured one, mostly an edge of absorption, by 1.0 eV on average.", "The remaining notes are on the crystal's structure and ground state.", "In a wide-gap oxide of Ti, V, Nb, Ta, Mo or W, the gap in r²SCAN is typically 0 to 15% below the measured edge of absorption, by our tests."], "structure": {"cell": {"a": 7.037, "b": 7.106, "c": 5.913}, "sites": [["K", "4b", 0.243, 0.1643, 0], ["Ca", "2a", 0, 0.3664, 0.4852], ["Ti", "2a", 0, 0.6622, 0.9792], ["O", "2a", 0, 0.4325, 0.1158], ["O", "2a", 0, 0.6296, 0.6766], ["O", "4b", 0.2203, 0.7916, 0.0472]], "relaxed_in": "r²SCAN", "starting_structure": "a calculated one from the Alexandria database"}, "values": {"refractive_index_at_long_wavelengths": 1.69, "electronic_permittivity": 2.87, "refractive_index_at_589_nm": 1.72, "refractive_index_at_589_nm_by_polarisation": {"along a": 1.73, "along b": 1.71, "along c": 1.73}, "birefringence_at_long_wavelengths": 0.017, "birefringence_at_589_nm": 0.02, "abbe_number": 36, "onset_of_direct_absorption_at_1_per_μm_eV": 5.91, "onset_above_band_gap_eV": 0.87, "onset_of_direct_absorption_at_10_per_μm_eV": 6.42, "direct_absorption_at_589_nm_per_μm": 0, "efficiency_of_an_ideal_solar_cell_0.5_μm_thick_by_direct_absorption_percent": 0.0}, "ground_state": {"method": "r²SCAN", "program": "dft", "energy_above_hull_meV_per_atom": 83, "magnetic_order": "none"}, "notes_on_the_results": {"notes": ["Every transition is moved up by 1.00 eV, which makes the least direct gap 5.08 eV, as in HSE06. The band gap in HSE06 is 5.03 eV, and without phonons nothing is absorbed between the two.", "The transition across r²SCAN's least direct gap, at Γ, is weak: its Kane energy 2|p|²/m is 0.01 eV, as a mean over polarisations (0.04 along a, 0.00 along b and 0.00 along c). The first transition at that point whose mean Kane energy is 1 eV or more lies 1.60 eV higher.", "Direct absorption that is under 1 per μm, but can still matter in a thick piece, begins at the least direct gap of 5.08 eV.", "Some polarisation reaches 1 per μm at 5.78 eV, and at 5.93 eV all of them do, a spread of 0.15 eV. By axis, it is first reached at 5.78 eV along a, 5.93 eV along b and 5.90 eV along c.", "Up to 12 eV, the mean ε₂, smoothed by 0.1 eV, has peaks of 4.9 at 6.8 eV and 4.4 at 8.3 eV."]}, "run_times": {"this_property": ["HSE06 single point (16 atoms, 16 k-points): 14 s on 16 vCPUs (AMD EPYC).", "r²SCAN single point with independent-particle optics (16 atoms, 54 k-points, 143 bands, k·p interpolation between the k-points): 92 s on 4 vCPUs (Intel Xeon).", "r²SCAN single point with independent-particle optics (16 atoms, 54 k-points, 1 k-point for the optics, 52 empty bands): 40 s on 4 vCPUs (Intel Xeon).", "Together these used 13 vCPU-minutes."]}}